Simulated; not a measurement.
{"formula": "Sr3Hf2O7", "space_group": "Ccce", "property": "band gap", "method": {"name": "HSE06, without phonons or spin–orbit coupling, but for the values that name the coupling", "program": "dft"}, "notes": ["The change that spin–orbit coupling makes to the gap is from HSE06 made self-consistent with it.", "Coordinates of k are in the reciprocal axes of the conventional cell."], "structure": {"origin_choice": 2, "cell": {"a": 5.729, "b": 21.286, "c": 5.728}, "sites": [["Sr", "4a", 0, 0.25, 0.25], ["Sr", "8f", 0, 0.0615, 0.25], ["Hf", "8f", 0, 0.6516, 0.25], ["O", "4b", 0, 0.25, 0.75], ["O", "8f", 0, 0.5537, 0.25], ["O", "16i", 0.1992, 0.1532, 0.0507]], "relaxed_in": "r²SCAN", "starting_structure": "a calculated one from the Materials Project"}, "values": {"band_gap_eV": 5.69, "gap_type": "indirect", "valence_top_at": "zone-boundary point k = (0, 1, 0)", "conduction_bottom_at": "Γ", "least_direct_gap_eV": 5.73, "least_direct_gap_at": "Γ", "band_gap_with_spin_orbit_eV": 5.69, "gap_type_with_spin_orbit": "direct, or nearly so", "least_direct_gap_with_spin_orbit_eV": 5.69}, "ground_state": {"method": "r²SCAN", "program": "dft", "energy_above_hull_meV_per_atom": 11, "band_gap_eV": 4.81, "band_gap_with_spin_orbit_eV": 4.75, "magnetic_order": "none"}, "notes_on_the_results": {"notes": ["At their nearest, the two edges' k-points lie 0.30 Å⁻¹ apart."], "on_the_method": {"known_error": "In our tests on crystals other than halides to which it gave 4 to 6 eV, HSE06 missed 14 measured band gaps by 0.4 eV on average, nearly always too narrow, and 28 edges of absorption by as much, either way."}}, "run_times": {"this_property": ["HSE06 single point with band energies, 2 runs (24 atoms): 18 s (15 k-points, bands at 2 k-points) and 29 s (20 k-points, bands at 3 k-points) on 16 vCPUs.", "HSE06+SOC single point with band energies (24 atoms, 15 k-points, bands at 2 k-points): 1.9 min on 32 vCPUs (Intel Xeon).", "Together these used 72 vCPU-minutes."]}}